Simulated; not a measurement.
{"material": "amorphous SiO₂/largely crystalline HfO₂ with an oxide layer of 75% Dy and 25% Cs", "family": "dipole layers between amorphous silica and largely crystalline hafnia", "design": {"dopant": "Dy", "codopant": "Cs", "share": 25}, "added_cations_1e14_per_cm2": {"Cs": 1.81, "Dy": 5.44}, "method": "Learned potentials made this structure. NEP89 quenched the two films, and PET-MAD relaxed them, and then, with every mass set to 25 u, melted the middle of the stack at 5000 K, held it at 3200 K for 4.5 ps, cooled it to 1400 K in 9 ps and then to 100 K, and relaxed it. r²SCAN in our DFT code at 500 eV (PAW, Γ point, dipole correction) then relaxed it for up to 12 steps, towards 0.12 eV/Å. Atoms tagged 0 stayed where the potentials put them, and those tagged 2 moved as one body. The undoped stacks' and crystalline oxides' values were calculated beforehand in our DFT code, with the same PAW files. A threshold shift is the vacuum step of a blank, which is the same stack with a layer of HfO₂, less this stack's. The learned potential is poor for open 4f shells, so it melted Y in place of Dy, and only the DFT relaxation tells the two apart. There Dy is trivalent, with its 4f electrons held in the core, so their levels are left out of the gap.", "check_against_measurements": "This method missed its check: for six elements, differences between mean shifts were 0.32 V off, where 0.25 was allowed and predicting no change gives 0.44. That supports a large change's direction, and not its size. The other quantities are unchecked. No measured shift was compared for Cs. Measured with Dy alone, in other stacks: about −0.25 V from a 1 nm cap, of which an unknown share reached the interface (Van Elshocht et al., Journal of Vacuum Science and Technology B 27, 209, 2009).", "limits": "There is no silicon channel, gate metal or fixed charge, and the layer was put at the interface by hand. The potentials have no explicit long-range electrostatics. PET-MAD's energies favour large dipoles more than r²SCAN's do, so it probably exaggerates differences between layers. The slab's free faces can set its gap. The melt's height is fixed by an assumed volume for each oxide, which the added thickness mostly repeats.", "note": "This is one small glass. Its step scatters from glass to glass by 0.6 to 1.2 V, depending on the layer, so only the mean of many is a prediction. A state's shares are as our DFT code divides it among the atoms, and another division would give other shares.", "caution": "Some of these results are doubtful; see the notes after them.", "zero_of_the_shifts": "The blank only adds HfO₂ to HfO₂, which should shift nothing, yet its vacuum step lies 0.26 ± 0.05 V from that of the stack with no layer, for an unknown cause. So the zero of these shifts is unsure by about that much, and those from the blank were mostly more negative than the measured ones.", "threshold_shift_of_all_cells_V": {"mean": -0.76, "standard_error": 0.079, "cells": 125, "mean_from_the_stack_with_no_layer": -0.489}, "r2SCAN": {"vacuum_step_hafnia_less_silica_eV": -0.269, "slab_gap_eV": 4.023, "highest_filled_state_shares": {"O": 0.94, "Si": 0.0, "Hf": 0.01, "Cs": 0.02, "Dy": 0.03}, "lowest_empty_state_shares": {"O": 0.67, "Si": 0.28, "Hf": 0.01, "Cs": 0.02, "Dy": 0.02}, "threshold_shift_V": -1.324, "largest_force_left_eV_per_angstrom": 0.074, "dopants": {"Cs": {"effective_coordination_number": 6.27, "oxygen_bond_angstrom": 3.197, "share_of_its_oxygens_on_Si": 0.54, "share_of_its_oxygens_on_Hf": 0.31}, "Dy": {"effective_coordination_number": 5.4, "oxygen_bond_angstrom": 2.26, "share_of_its_oxygens_on_Si": 0.26, "share_of_its_oxygens_on_Hf": 0.7}}, "Si_O_Si_bridges": 45, "oxygens_on_one_Si": 6, "O_O_bonds": 0}, "structure_from_the_learned_potentials": {"cell_angstrom": [10.5, 10.5, 29.0], "elements": "O O O Si O O Si O O Si Si Si O O Si Si O Si O Si O Si Si Si O O Si O Si O O O Si Si O O Si O O Si O O Si O O O O O O O O O O Si O Si Si O O Si O O O O O O O O Si O O O O O O O Hf Hf Hf Hf Hf Hf O Hf O Hf O O O O Hf O Hf O O O Hf O O Hf O O O O O O Hf Hf O O O O Hf Hf O O O O O O O O O O Hf O O O O O Hf Hf Hf Hf O Hf O Hf O O O O O Hf O Cs O Dy O O Cs Dy Dy O Dy O Dy O O O O Dy", "tags": "100100001000001110111101111100100010100001000010111100110001100001110101211222212111111212221122221122111111212121212111212221212211222212121221111111111111111111", "positions_angstrom": [[4.066, 7.069, 11.903], [1.394, 6.51, 7.286], [8.62, 4.161, 5.029], [0.563, 6.158, 10.847], [8.257, 10.079, 8.568], [5.277, 7.773, 5.5], [3.845, 8.242, 6.068], [9.301, 0.424, 6.467], [4.236, 0.094, 11.594], [4.896, 7.31, 8.779], [1.675, 0.043, 8.654], [8.517, 4.153, 8.157], [9.757, 8.275, 7.2], [2.667, 0.768, 7.617], [7.261, 9.386, 9.878], [5.976, 3.34, 11.209], [4.653, 4.395, 11.454], [6.628, 7.547, 6.354], [4.252, 6.077, 9.529], [3.205, 1.141, 10.879], [3.975, 1.978, 9.707], [8.867, 7.686, 12.121], [4.367, 3.67, 6.071], [5.761, 0.438, 11.99], [5.729, 2.087, 12.209], [10.094, 4.846, 11.134], [8.454, 4.984, 11.052], [0.01, 7.264, 11.932], [2.022, 5.938, 5.904], [6.277, 7.185, 7.921], [8.376, 8.657, 10.864], [3.202, 4.806, 5.937], [3.911, 0.792, 6.607], [8.727, 9.536, 7.118], [6.25, 2.916, 9.646], [3.847, 7.892, 7.672], [3.749, 7.202, 13.531], [3.892, 2.138, 5.649], [4.679, 3.568, 7.661], [0.535, 7.675, 8.007], [0.061, 2.708, 6.198], [7.428, 3.902, 11.713], [7.195, 4.681, 5.699], [7.486, 8.92, 6.287], [1.434, 8.998, 8.25], [0.747, 5.16, 5.187], [2.489, 8.087, 14.011], [3.81, 9.864, 5.826], [0.274, 6.908, 9.44], [5.788, 8.528, 9.721], [6.78, 0.188, 10.743], [6.209, 10.156, 13.315], [7.202, 4.192, 7.237], [10.064, 4.243, 5.848], [8.029, 6.321, 11.822], [3.766, 5.76, 11.039], [5.148, 2.332, 8.589], [7.341, 6.294, 5.638], [0.371, 0.977, 8.453], [5.72, 9.232, 14.615], [2.128, 0.121, 10.185], [2.702, 7.331, 5.314], [9.688, 4.899, 7.3], [8.979, 2.593, 8.273], [5.714, 4.137, 5.221], [2.11, 5.549, 11.058], [6.862, 9.033, 15.689], [8.171, 4.981, 9.475], [9.943, 1.676, 7.322], [3.292, 5.682, 13.89], [5.21, 1.019, 7.603], [2.47, 2.07, 11.936], [10.01, 1.003, 23.971], [4.81, 4.66, 18.299], [1.074, 1.714, 18.762], [1.261, 3.396, 21.955], [3.014, 4.813, 22.437], [1.261, 2.151, 23.543], [8.267, 7.395, 23.546], [9.75, 5.84, 18.396], [6.513, 4.814, 22.436], [8.109, 3.226, 19.84], [3.061, 2.09, 20.247], [8.262, 8.497, 19.807], [0.408, 8.494, 15.686], [2.928, 0.595, 18.84], [6.537, 7.292, 20.175], [8.272, 8.645, 21.964], [8.059, 4.512, 18.295], [1.263, 5.924, 22.156], [10.014, 10.059, 22.449], [1.264, 8.645, 21.963], [1.467, 3.39, 19.824], [9.79, 7.186, 20.038], [10.017, 8.692, 23.926], [3.012, 8.694, 23.919], [8.262, 2.148, 23.541], [3.01, 3.446, 23.912], [4.92, 7.165, 18.212], [6.436, 5.918, 18.737], [10.011, 3.444, 23.917], [4.762, 0.675, 22.152], [1.368, 9.527, 18.307], [9.851, 6.021, 16.398], [8.525, 9.586, 17.994], [3.07, 7.356, 19.9], [4.792, 8.515, 19.792], [3.112, 5.979, 18.347], [4.764, 5.928, 22.148], [1.778, 4.197, 17.967], [6.51, 3.445, 23.907], [3.026, 4.656, 20.271], [3.01, 10.062, 22.445], [4.49, 1.359, 16.131], [3.017, 6.251, 23.965], [6.465, 4.597, 20.337], [8.264, 0.672, 22.157], [10.058, 4.279, 20.07], [6.4, 2.127, 19.795], [10.274, 1.246, 16.384], [3.012, 1.005, 23.968], [3.51, 2.703, 15.116], [1.26, 0.673, 22.158], [4.76, 3.401, 21.953], [6.512, 10.062, 22.445], [4.313, 2.002, 18.092], [6.514, 6.251, 23.964], [4.609, 9.922, 18.315], [8.268, 3.396, 21.955], [8.265, 5.924, 22.153], [10.138, 0.364, 18.118], [4.718, 3.237, 19.757], [4.761, 2.151, 23.537], [4.765, 7.398, 23.543], [10.013, 6.249, 23.969], [10.014, 4.811, 22.441], [10.018, 9.763, 20.257], [1.264, 7.396, 23.547], [2.584, 0.688, 16.734], [6.515, 8.693, 23.917], [3.003, 9.788, 20.382], [4.763, 8.65, 21.961], [6.51, 1.005, 23.965], [1.166, 8.236, 19.884], [6.592, 9.795, 20.233], [8.215, 3.384, 15.208], [4.41, 10.023, 15.223], [2.746, 3.654, 13.394], [8.087, 7.075, 18.102], [6.406, 1.491, 16.372], [0.375, 10.361, 12.974], [6.717, 0.542, 18.28], [8.793, 8.105, 15.951], [5.146, 7.78, 14.114], [1.201, 6.314, 15.119], [8.743, 8.18, 13.614], [1.457, 2.65, 16.396], [1.12, 6.61, 18.616], [2.728, 6.805, 16.559], [1.066, 4.038, 14.69], [8.764, 1.648, 18.861], [2.446, 9.0, 16.162]]}, "structure_after_r2SCAN": {"cell_angstrom": [10.5, 10.5, 29.0], "elements": "O O O Si O O Si O O Si Si Si O O Si Si O Si O Si O Si Si Si O O Si O Si O O O Si Si O O Si O O Si O O Si O O O O O O O O O O Si O Si Si O O Si O O O O O O O O Si O O O O O O O Hf Hf Hf Hf Hf Hf O Hf O Hf O O O O Hf O Hf O O O Hf O O Hf O O O O O O Hf Hf O O O O Hf Hf O O O O O O O O O O Hf O O O O O Hf Hf Hf Hf O Hf O Hf O O O O O Hf O Cs O Dy O O Cs Dy Dy O Dy O Dy O O O O Dy", "tags": "100100001000001110111101111100100010100001000010111100110001100001110101211222212111111212221122221122111111212121212111212221212211222212121221111111111111111111", "positions_angstrom": [[4.112, 7.249, 11.707], [1.394, 6.51, 7.286], [8.62, 4.161, 5.029], [0.573, 6.198, 10.847], [8.257, 10.079, 8.568], [5.277, 7.773, 5.5], [3.845, 8.242, 6.068], [9.301, 0.424, 6.467], [4.241, 0.152, 11.596], [4.896, 7.31, 8.779], [1.675, 0.043, 8.654], [8.517, 4.153, 8.157], [9.757, 8.275, 7.2], [2.667, 0.768, 7.617], [7.241, 9.418, 9.841], [5.987, 3.415, 11.176], [4.683, 4.483, 11.433], [6.628, 7.547, 6.354], [4.247, 6.049, 9.466], [3.194, 1.173, 10.872], [3.979, 1.996, 9.696], [8.885, 7.767, 12.075], [4.367, 3.67, 6.071], [5.781, 0.516, 11.899], [5.738, 2.151, 12.145], [10.111, 4.881, 11.13], [8.474, 5.042, 11.036], [0.026, 7.312, 11.917], [2.022, 5.938, 5.904], [6.277, 7.185, 7.921], [8.364, 8.711, 10.82], [3.202, 4.806, 5.937], [3.911, 0.792, 6.607], [8.727, 9.536, 7.118], [6.252, 2.968, 9.617], [3.847, 7.892, 7.672], [3.793, 7.426, 13.338], [3.892, 2.138, 5.649], [4.679, 3.568, 7.661], [0.535, 7.675, 8.007], [0.061, 2.708, 6.198], [7.443, 3.964, 11.684], [7.195, 4.681, 5.699], [7.486, 8.92, 6.287], [1.434, 8.998, 8.25], [0.747, 5.16, 5.187], [2.548, 8.347, 13.767], [3.81, 9.864, 5.826], [0.261, 6.916, 9.43], [5.78, 8.544, 9.696], [6.733, 0.266, 10.602], [6.354, 10.226, 13.156], [7.202, 4.192, 7.237], [10.064, 4.243, 5.848], [8.063, 6.385, 11.792], [3.792, 5.846, 11.007], [5.148, 2.332, 8.589], [7.341, 6.294, 5.638], [0.371, 0.977, 8.453], [5.777, 9.399, 14.477], [2.142, 0.128, 10.174], [2.702, 7.331, 5.314], [9.688, 4.899, 7.3], [8.979, 2.593, 8.273], [5.714, 4.137, 5.221], [2.128, 5.612, 11.048], [6.875, 9.223, 15.591], [8.196, 5.018, 9.456], [9.943, 1.676, 7.322], [3.308, 5.908, 13.654], [5.21, 1.019, 7.603], [2.438, 2.134, 11.875], [10.119, 1.37, 23.665], [4.917, 5.011, 17.996], [1.17, 2.07, 18.457], [1.369, 3.763, 21.649], [3.122, 5.18, 22.13], [1.369, 2.518, 23.237], [8.375, 7.762, 23.24], [9.875, 6.17, 18.178], [6.621, 5.182, 22.13], [8.2, 3.566, 19.538], [3.167, 2.443, 19.941], [8.363, 8.849, 19.53], [0.486, 8.806, 15.438], [3.032, 0.946, 18.541], [6.634, 7.645, 19.889], [8.381, 9.012, 21.657], [8.158, 4.855, 18.005], [1.371, 6.291, 21.85], [10.122, 10.427, 22.143], [1.373, 9.012, 21.657], [1.574, 3.734, 19.535], [9.901, 7.544, 19.781], [10.125, 9.059, 23.619], [3.121, 9.061, 23.613], [8.37, 2.516, 23.235], [3.119, 3.813, 23.605], [5.019, 7.521, 17.922], [6.537, 6.273, 18.452], [10.12, 3.812, 23.61], [4.87, 1.042, 21.846], [1.474, 9.87, 18.015], [9.943, 6.342, 16.177], [8.637, 9.924, 17.697], [3.182, 7.715, 19.611], [4.901, 8.878, 19.49], [3.218, 6.329, 18.076], [4.872, 6.295, 21.842], [1.843, 4.556, 17.686], [6.618, 3.812, 23.601], [3.127, 5.011, 19.957], [3.119, 10.429, 22.139], [4.562, 1.653, 15.832], [3.126, 6.618, 23.658], [6.565, 4.943, 20.031], [8.373, 1.039, 21.851], [10.159, 4.631, 19.772], [6.496, 2.479, 19.444], [10.376, 1.55, 16.088], [3.12, 1.372, 23.661], [3.536, 3.004, 14.858], [1.368, 1.04, 21.852], [4.868, 3.769, 21.646], [6.62, 10.43, 22.138], [4.396, 2.361, 17.766], [6.622, 6.619, 23.657], [4.719, 10.287, 18.012], [8.376, 3.763, 21.649], [8.373, 6.292, 21.846], [10.241, 0.702, 17.842], [4.822, 3.587, 19.445], [4.869, 2.518, 23.231], [4.874, 7.765, 23.236], [10.121, 6.617, 23.662], [10.122, 5.178, 22.134], [10.123, 10.13, 19.947], [1.372, 7.764, 23.241], [2.668, 1.002, 16.441], [6.623, 9.061, 23.61], [3.109, 10.143, 20.074], [4.872, 9.017, 21.654], [6.618, 1.372, 23.659], [1.279, 8.594, 19.601], [6.704, 10.154, 19.918], [8.35, 3.728, 15.025], [4.477, 10.273, 14.968], [2.677, 3.882, 13.17], [8.208, 7.414, 17.861], [6.48, 1.799, 16.024], [0.321, 10.597, 13.018], [6.832, 0.881, 17.958], [8.88, 8.394, 15.81], [5.19, 7.95, 13.967], [1.234, 6.622, 14.875], [8.757, 8.306, 13.539], [1.545, 2.966, 16.162], [1.227, 6.969, 18.354], [2.795, 7.112, 16.282], [1.053, 4.321, 14.459], [8.862, 2.001, 18.544], [2.524, 9.297, 15.912]]}, "notes_on_the_results": {"known_limit": "Where our DFT code holds a lanthanide's 4f shell in the core, it uses pslibrary's PAW files with an added f projector. That projector was set by agreement with VASP, so a repeat in VASP isn't wholly independent. "}, "run_times": ["melt and quench of 2 cells with the learned potential PET-MAD, 64 runs (162 atoms): 1,912 to 5,877 s each on 4 vCPUs (AMD EPYC, Intel Xeon).", "r²SCAN relaxation in our DFT code, 126 runs (162 atoms): 134 to 1,678 s each on 16 vCPUs (AMD EPYC, Intel Xeon).", "HSE06 single point in our DFT code, 4 runs (162 atoms): 499 to 772 s each on 16 vCPUs (AMD EPYC)."]}